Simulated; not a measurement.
{"series": "Ions by the loss of NH2 from MoCpₙ(NH2), in the gas", "what_changes": "the number of Cp ligands, n", "about": "These values are gathered from the members' own records, and the series may have further members that aren't given here. A pair of members is compared in the methods that have both. The methods disagree on it if two put it in opposite orders, each by more than any stated margin, and it's otherwise too close to tell if one is within that margin. Signs are counted likewise. A percentage is null where the mean size is within the margin. Agreement between methods doesn't show that they're right.", "quantities": [{"quantity": "the threshold at 0 K of dissociative attachment, with the electron on what is lost, in eV", "methods_and_checks": ["A threshold is the least energy that an electron has to bring for the parts at rest, with no barrier or resonance calculated, and a negative one means that the step gives out energy. Single points in PySCF, in a triple-zeta basis with diffuse functions (quadruple zeta for CCSD(T)), on ωB97X-D3(BJ) structures, with a shared spin–orbit shift and, unless the value is vertical, zero-point energy. A member may never have been made. Each ion has the lowest form that any start reached. Other isomers weren't searched for, and may lie lower. Thresholds of attachment aren't checked against measurements."], "members": [{"member": "e⁻ + Mo(NH2) → Mo + NH2⁻", "note": "Mo(NH2) keeps 1 imaginary mode, of up to 197i cm⁻¹, which pushing the atoms that way didn't remove.", "ωB97M-V": 2.09, "PBE0-D3(BJ)": 2.1, "r²SCAN-D4": 2.06, "B2GP-PLYP-D3(BJ)": 2.12, "CCSD(T)": 1.97}, {"member": "e⁻ + MoCp(NH2) → MoCp + NH2⁻", "ωB97M-V": 3.58, "PBE0-D3(BJ)": 3.63, "r²SCAN-D4": 3.55, "B2GP-PLYP-D3(BJ)": 3.78, "CCSD(T)": 3.66}, {"member": "e⁻ + MoCp2(NH2) → MoCp2 + NH2⁻", "ωB97M-V": 1.66, "PBE0-D3(BJ)": 1.71, "r²SCAN-D4": 1.77, "B2GP-PLYP-D3(BJ)": 1.82}], "agreement": {"margin": 0.05, "all methods": {"on_each_member's_sign": {"agree": 3, "disagree": 0}, "on_each_pair's_order": {"agree": 3, "disagree": 0}}, "PBE0-D3(BJ) against ωB97M-V": {"on_each_member's_sign": {"agree": 3, "disagree": 0}, "on_each_pair's_order": {"agree": 3, "disagree": 0}, "mean_difference": 0.0367, "mean_absolute_difference_as_percent_of_the_mean_size": 1.5, "mean_absolute_difference_in_changes_between_members_as_percent_of_their_mean_size": 2.1}, "r²SCAN-D4 against ωB97M-V": {"on_each_member's_sign": {"agree": 3, "disagree": 0}, "on_each_pair's_order": {"agree": 3, "disagree": 0}, "mean_difference": 0.0167, "mean_absolute_difference_as_percent_of_the_mean_size": 2.3, "mean_absolute_difference_in_changes_between_members_as_percent_of_their_mean_size": 7.3}, "B2GP-PLYP-D3(BJ) against ωB97M-V": {"on_each_member's_sign": {"agree": 3, "disagree": 0}, "on_each_pair's_order": {"agree": 3, "disagree": 0}, "mean_difference": 0.13, "mean_absolute_difference_as_percent_of_the_mean_size": 5.3, "mean_absolute_difference_in_changes_between_members_as_percent_of_their_mean_size": 8.9}, "CCSD(T) against ωB97M-V": {"on_each_member's_sign": {"agree": 2, "disagree": 0}, "on_each_pair's_order": {"agree": 1, "disagree": 0}, "mean_difference": -0.02, "mean_absolute_difference_as_percent_of_the_mean_size": 3.5, "mean_absolute_difference_in_changes_between_members_as_percent_of_their_mean_size": 13.4}}}, {"quantity": "the threshold at 0 K of dissociative ionisation, in eV", "methods_and_checks": ["A threshold is the least energy that an electron has to bring for the parts at rest, with no barrier or resonance calculated, and a negative one means that the step gives out energy. Single points in PySCF, in a triple-zeta basis with diffuse functions (quadruple zeta for CCSD(T)), on ωB97X-D3(BJ) structures, with a shared spin–orbit shift and, unless the value is vertical, zero-point energy. A member may never have been made. Each ion has the lowest form that any start reached. Other isomers weren't searched for, and may lie lower. The check that follows covers only the members that are marked as within it. On 16 measured thresholds of dissociative ionisation (of halomethanes, three hydrides and three carbonyls), ωB97M-V is off by a mean of 0.25 eV (2.1%), which passes the limit of 3% that was set beforehand, as do its trends."], "members": [{"member": "e⁻ + Mo(NH2) → Mo⁺ + NH2 + 2 e⁻", "note": "Mo(NH2) keeps 1 imaginary mode, of up to 197i cm⁻¹, which pushing the atoms that way didn't remove.", "ωB97M-V": 9.67, "PBE0-D3(BJ)": 9.83, "r²SCAN-D4": 10.07, "B2GP-PLYP-D3(BJ)": 9.74, "CCSD(T)": 9.78}, {"member": "e⁻ + MoCp(NH2) → MoCp⁺ + NH2 + 2 e⁻", "ωB97M-V": 9.99, "PBE0-D3(BJ)": 9.96, "r²SCAN-D4": 10.02, "B2GP-PLYP-D3(BJ)": 10.05, "CCSD(T)": 10.15}, {"member": "e⁻ + MoCp2(NH2) → MoCp2⁺ + NH2 + 2 e⁻", "ωB97M-V": 8.19, "PBE0-D3(BJ)": 8.05, "r²SCAN-D4": 8.14, "B2GP-PLYP-D3(BJ)": 8.36}], "agreement": {"margin": 0.05, "all methods": {"on_each_member's_sign": {"agree": 3, "disagree": 0}, "on_each_pair's_order": {"agree": 2, "disagree": 0, "too_close_to_tell": 1}}, "PBE0-D3(BJ) against ωB97M-V": {"on_each_member's_sign": {"agree": 3, "disagree": 0}, "on_each_pair's_order": {"agree": 3, "disagree": 0}, "mean_difference": -0.00333, "mean_absolute_difference_as_percent_of_the_mean_size": 1.2, "mean_absolute_difference_in_changes_between_members_as_percent_of_their_mean_size": 16.7}, "r²SCAN-D4 against ωB97M-V": {"on_each_member's_sign": {"agree": 3, "disagree": 0}, "on_each_pair's_order": {"agree": 2, "disagree": 0, "too_close_to_tell": 1}, "mean_difference": 0.127, "mean_absolute_difference_as_percent_of_the_mean_size": 1.7, "mean_absolute_difference_in_changes_between_members_as_percent_of_their_mean_size": 25.0}, "B2GP-PLYP-D3(BJ) against ωB97M-V": {"on_each_member's_sign": {"agree": 3, "disagree": 0}, "on_each_pair's_order": {"agree": 3, "disagree": 0}, "mean_difference": 0.1, "mean_absolute_difference_as_percent_of_the_mean_size": 1.1, "mean_absolute_difference_in_changes_between_members_as_percent_of_their_mean_size": 6.1}, "CCSD(T) against ωB97M-V": {"on_each_member's_sign": {"agree": 2, "disagree": 0}, "on_each_pair's_order": {"agree": 1, "disagree": 0}, "mean_difference": 0.135, "mean_absolute_difference_as_percent_of_the_mean_size": 1.4, "mean_absolute_difference_in_changes_between_members_as_percent_of_their_mean_size": 15.6}}}, {"quantity": "the threshold at 0 K of dissociative attachment, with the electron on what remains, in eV", "methods_and_checks": ["A threshold is the least energy that an electron has to bring for the parts at rest, with no barrier or resonance calculated, and a negative one means that the step gives out energy. Single points in PySCF, in a triple-zeta basis with diffuse functions (quadruple zeta for CCSD(T)), on ωB97X-D3(BJ) structures, with a shared spin–orbit shift and, unless the value is vertical, zero-point energy. A member may never have been made. Each ion has the lowest form that any start reached. Other isomers weren't searched for, and may lie lower. Thresholds of attachment aren't checked against measurements."], "members": [{"member": "e⁻ + Mo(NH2) → Mo⁻ + NH2", "note": "Mo(NH2) keeps 1 imaginary mode, of up to 197i cm⁻¹, which pushing the atoms that way didn't remove.", "ωB97M-V": 2.14, "PBE0-D3(BJ)": 2.29, "r²SCAN-D4": 2.27, "B2GP-PLYP-D3(BJ)": 2.2, "CCSD(T)": 1.99}, {"member": "e⁻ + MoCp(NH2) → MoCp⁻ + NH2", "ωB97M-V": 3.3, "PBE0-D3(BJ)": 3.21, "r²SCAN-D4": 3.02, "B2GP-PLYP-D3(BJ)": 3.47, "CCSD(T)": 3.27}, {"member": "e⁻ + MoCp2(NH2) → MoCp2⁻ + NH2", "ωB97M-V": 1.88, "PBE0-D3(BJ)": 1.76, "r²SCAN-D4": 1.79, "B2GP-PLYP-D3(BJ)": 1.7}], "agreement": {"margin": 0.05, "all methods": {"on_each_member's_sign": {"agree": 3, "disagree": 0}, "on_each_pair's_order": {"agree": 3, "disagree": 0}}, "PBE0-D3(BJ) against ωB97M-V": {"on_each_member's_sign": {"agree": 3, "disagree": 0}, "on_each_pair's_order": {"agree": 3, "disagree": 0}, "mean_difference": -0.02, "mean_absolute_difference_as_percent_of_the_mean_size": 4.9, "mean_absolute_difference_in_changes_between_members_as_percent_of_their_mean_size": 19.0}, "r²SCAN-D4 against ωB97M-V": {"on_each_member's_sign": {"agree": 3, "disagree": 0}, "on_each_pair's_order": {"agree": 3, "disagree": 0}, "mean_difference": -0.08, "mean_absolute_difference_as_percent_of_the_mean_size": 6.8, "mean_absolute_difference_in_changes_between_members_as_percent_of_their_mean_size": 28.9}, "B2GP-PLYP-D3(BJ) against ωB97M-V": {"on_each_member's_sign": {"agree": 3, "disagree": 0}, "on_each_pair's_order": {"agree": 3, "disagree": 0}, "mean_difference": 0.0167, "mean_absolute_difference_as_percent_of_the_mean_size": 5.6, "mean_absolute_difference_in_changes_between_members_as_percent_of_their_mean_size": 24.6}, "CCSD(T) against ωB97M-V": {"on_each_member's_sign": {"agree": 2, "disagree": 0}, "on_each_pair's_order": {"agree": 1, "disagree": 0}, "mean_difference": -0.09, "mean_absolute_difference_as_percent_of_the_mean_size": 3.3, "mean_absolute_difference_in_changes_between_members_as_percent_of_their_mean_size": 10.3}}}]}